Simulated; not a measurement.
{"formula": "K3CoO2", "space_group": "Pnma", "property": "relaxed structure and formation energy", "method": {"name": "r²SCAN", "program": "dft", "known_error": "On oxides and halides in our tests, it missed measured formation enthalpies by 0.07 eV per atom and volumes by 1% on average. Its competing phases and elements may have used one too. Put on one zero, their energies agreed within 0.13 meV per atom in nine of ten, but about one magnetic run in fifty ended in another state."}, "notes": ["A learned potential took the relaxation's first steps, and DFT finished it. No distortion of lower symmetry was looked for, except any that an order of spins or orbitals brings, so the crystal may be unstable against one.", "The hull is built from a list of measured and predicted phases of these elements, in the same method. Most of those were relaxed by a learned potential and then loosely by DFT, which in a few left the potential's cell as it was.", "In our tests the cohesive energies of 22 transition metals missed by 0.4 eV per atom on average, and a compound carries its elements' errors in proportion.", "A label such as K1 counts that element's sites, in the structure's order.", "The formation energy is relative to bcc K, ferromagnetic fcc Co (lower in r²SCAN than its usual form) and O₂ molecules.", "r²SCAN can choose the wrong magnetic order, or give one to a crystal that really has none."], "caution": "Some of these results are doubtful; see the notes after them.", "structure": {"cell": {"a": 11.833, "b": 7.258, "c": 5.971}, "sites": [["K", "4c", 0.0964, 0.25, 0.2206], ["K", "8d", 0.1385, 0.0002, 0.6692], ["Co", "4c", 0.3815, 0.25, 0.6808], ["O", "4c", 0.2826, 0.25, 0.463], ["O", "4c", 0.4732, 0.25, 0.9096]], "relaxed_in": "r²SCAN", "before_relaxation": {"source": "a calculated one from the Materials Project", "space_group": "Pnma", "cell": {"a": 11.831, "b": 7.268, "c": 5.955}, "sites": [["K", "4c", 0.0952, 0.25, 0.2167], ["K", "8d", 0.1391, 0, 0.666], ["Co", "4c", 0.3817, 0.25, 0.679], ["O", "4c", 0.2826, 0.25, 0.4605], ["O", "4c", 0.4739, 0.25, 0.9079]]}}, "values": {"formation_energy_eV_per_atom": -1.216, "energy_above_hull_meV_per_atom": 0, "cohesive_energy_eV_per_atom": 3.38, "band_gap_eV": 1.56, "gap_is_direct": false, "least_direct_gap_eV": 1.57, "density_g_per_cm3": 2.7, "volume_Å3_per_atom": 21.37, "magnetic_order": "antiferromagnetic", "kind_of_order_is_decided_in_this_method": true, "net_moment_μB_per_formula_unit": 0.0, "dimensions_of_bonding": 3, "is_polar": false, "nearest_neighbours_Å": {"Co–O": 1.74, "K–O": 2.64}, "neighbours": {"K1": "2 O at 2.64 and 2.65 Å (90° apart) [3 more O at 3.87 to 3.89 Å]", "K2": "4 O at 2.69 to 2.78 Å [KO₄, with angles of 86 to 145°]", "Co": "2 O at 1.74 and 1.75 Å (176° apart)", "O1": "1 Co at 1.75 Å and 5 K (1 at 2.64, 2 at 2.69 and 2 at 2.78 Å) [OCoK₅ octahedron, angles 74 to 105°]", "O2": "1 Co at 1.74 Å and 5 K (1 at 2.65, 2 at 2.71 and 2 at 2.73 Å) [OCoK₅ octahedron, angles 75 to 108°]"}, "shortest_distances_of_other_pairs_Å": {"K–K": 3.27, "K–Co": 3.4}, "lowest_mixture_of_other_formulas": [{"formula": "K5Co2O4", "space_group": "P-1", "share_of_atoms": 0.917, "formation_energy_eV_per_atom": -1.281, "structure_is_by_analogy": true}, {"formula": "K", "share_of_atoms": 0.083}], "energy_above_that_mixture_meV_per_atom": -43}, "notes_on_the_results": {"notes": ["Another structure of this formula, one built by analogy in space group P4_2/mnm, lies 7 meV per atom above the crystal.", "The relaxed crystal is itself among the listed phases, one from the Materials Project, and the Materials Project or the COD lists a sample in its space group.", "The band gap is indirect, from a point near k = (0, 0.3, 0) to a point near k = (0, 0.43, 0.19). At their nearest, the two edges' k-points lie 0.22 Å⁻¹ apart. The least direct gap lies at a point near k = (0, 0.43, 0.19). Here k is in the reciprocal axes of the conventional cell.", "Without a U, the gap in r²SCAN of a compound with moments on an open d shell can be several times too narrow."]}, "run_times": {"relaxation_and_ground_state": ["r²SCAN single point, 10 runs (24 atoms): from 10 s (18 k-points, light settings) to 46 s (18 k-points, spin-polarised, light settings) on 4 vCPUs (AMD EPYC), summing to 5.3 min.", "r²SCAN single point, 11 runs (spin-polarised): from 11 s (48 atoms, 9 k-points, light settings) to 58 s (24 atoms, 80 k-points) on 16 vCPUs, summing to 5.1 min.", "r²SCAN relaxation (24 atoms, 16 k-points, spin-polarised, 6 steps): 23 s on 16 vCPUs (AMD EPYC).", "r²SCAN single point with band energies, 3 runs (24 atoms, 80 k-points, spin-polarised): from 46 s (bands at 10 k-points) to 83 s (bands at 60 k-points) on 16 vCPUs (AMD EPYC), summing to 3.3 min.", "Together these used 2.7 vCPU-hours."]}}